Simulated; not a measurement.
{"material": "amorphous Nb₀.₇Er₀.₃O₂.₂ on 4H-SiC", "family": "amorphous insulators on GaN and silicon carbide", "design": {"channel": "4H-SiC", "host": "Nb", "guest": "Er", "share": 0.3, "nitrogen": 0}, "what": "one cell of amorphous Nb₀.₇Er₀.₃O₂.₂", "formula": "Er9Nb21O66", "method": "Quenched from the melt with the learned potential PET-MAD, which also gave the vibrations, and relaxed with its cell in r²SCAN (our DFT code). The gap with vibrations is from one snapshot, so its difference from the gap at rest is noisy. A gap is at Γ. It passes over one filled level for every 20 anions, and up to as many empty ones that are spread over fewer than ten atoms. The number of empty levels that are passed over is 0 in r²SCAN, 0 in HSE06, and in dielectric-dependent PBE0 0 at rest and 1 in the snapshot. So those four gaps may not all end on the same level. With no empty level passed over in each, and the same filled ones, the gaps would be 3.48, 4.52, 5.26 and 5.03 eV. Our DFT code is version 0.2.0, and VASP is version 6.6.1, in our patched build r10. PET-MAD gives forces in two ways, as the gradient of its energy and by a quicker direct prediction, which needn't agree with it. This cell was quenched with the gradient, and the glasses in the method's own check against measurements with the direct forces. The optical permittivity is from r²SCAN in VASP.", "check_against_measurements": {"summary": "Barriers for holes were compared with 18 photoemission values from three groups, mostly of simple oxides on GaN. A change of insulator within one group's values was 0.63 eV off, against 1.03 eV for predicting no change, but among the metal oxides alone it was hardly better than predicting no change. Barriers for electrons failed the same check (1.6 eV off, no better than no change), and oxynitrides, the interface's own dipole and the other properties are unchecked.", "properties": {"barrier for holes": {"bar": "missed, with an error in a change of 0.63 eV, where 0.5 was allowed and predicting no change gives 1.03", "least_change_taken_as_resolved": "0.65 eV"}}, "failed": {"barrier for electrons": "an error in a change of 1.63 eV, against a bar of 0.50 and 1.60 for predicting no change"}}, "known_limit": "Against 12 measured cases on GaN and SiC, ten of this method's conduction edges were within about 0.8 eV, as often high as low. MgO's was about 3 eV too low, and that of an oxide of Al and Ti 1.5 eV too high. So a change in the barrier for electrons between insulators was no better than predicting none. Where our DFT code holds a lanthanide's 4f shell in the core, it uses pslibrary's PAW files with an added f projector. That projector was set by agreement with VASP, so a repeat in VASP isn't wholly independent.", "caveats": ["The learned potential treated Er as Y. DFT has Er with its 4f shell in the core, so the edges leave out any 4f levels.", "By our own rule, a cell is partly crystallised if its cations' strongest Bragg peak is over half a perfect crystal's. Glassy ones have 0.15 to 0.4 of it, and some lie between.", "The hybrid's gaps of these glasses can miss those of real films by about 2 eV either way. Silica's is 9.9 eV against a measured 8.9 (Afanas'ev and Stesmans, 2000), and MgO's barriers on GaN are 2.3 eV for holes and 0.1 for electrons, against a measured 1.2 and 2.8 (Supardan and colleagues, 2019)."], "quench_ps": 14.4, "partly_crystallised": false, "density_g_cm3": 5.162, "optical_permittivity_zz": 4.044, "gap_ev": {"r2scan": 3.476, "hse06": 4.519, "dielectric_dependent_pbe0": 5.261, "dielectric_dependent_pbe0_with_vibrations": 5.243}, "cations": {"Er": {"anions_around": 6.556, "median_bond_angstrom": 2.251}, "Nb": {"anions_around": 5.476, "median_bond_angstrom": 1.94}}, "largest_force_left_ev_angstrom": 0.022, "structure_from_learned_potential": {"lattice_angstrom": [[11.417, 0.0, 0.0], [0.0, 11.417, 0.0], [0.0, 0.0, 11.417]], "sites_fractional": [["O", 0.9607, 0.5316, 0.1948], ["Er", 0.3592, 0.2694, 0.5483], ["O", 0.7643, 0.1317, 0.4612], ["O", 0.3485, 0.845, 0.676], ["Nb", 0.3852, 0.4749, 0.2683], ["O", 0.9621, 0.0058, 0.4112], ["O", 0.2852, 0.3488, 0.7128], ["Nb", 0.472, 0.8265, 0.1503], ["O", 0.0919, 0.7049, 0.3665], ["O", 0.1548, 0.9747, 0.8244], ["O", 0.563, 0.8061, 0.2908], ["O", 0.6973, 0.3274, 0.37], ["O", 0.5884, 0.3431, 0.8239], ["O", 0.9257, 0.9133, 0.9052], ["Er", 0.7466, 0.72, 0.6308], ["Nb", 0.6756, 0.0716, 0.114], ["O", 0.9066, 0.2498, 0.2973], ["O", 0.7985, 0.2882, 0.6228], ["Nb", 0.8142, 0.9546, 0.3855], ["O", 0.9547, 0.3344, 0.0798], ["O", 0.5137, 0.6375, 0.1603], ["O", 0.5215, 0.505, 0.3558], ["Nb", 0.3858, 0.6956, 0.6053], ["Nb", 0.21, 0.2863, 0.8354], ["Nb", 0.5932, 0.9143, 0.8722], ["O", 0.1759, 0.5982, 0.1081], ["O", 0.6281, 0.8019, 0.7681], ["O", 0.995, 0.2447, 0.5418], ["O", 0.1337, 0.8797, 0.563], ["O", 0.8592, 0.6583, 0.7722], ["O", 0.4917, 0.3914, 0.6008], ["O", 0.2987, 0.6062, 0.2915], ["Nb", 0.9382, 0.3051, 0.7143], ["Er", 0.8042, 0.4061, 0.2045], ["O", 0.8853, 0.4528, 0.419], ["Nb", 0.9518, 0.1667, 0.132], ["O", 0.2137, 0.1718, 0.435], ["O", 0.1574, 0.3925, 0.9458], ["Nb", 0.6267, 0.5985, 0.0331], ["O", 0.8609, 0.1718, 0.8171], ["O", 0.5033, 0.1658, 0.468], ["O", 0.7265, 0.5863, 0.2443], ["O", 0.5148, 0.9823, 0.1346], ["O", 0.5667, 0.1959, 0.2099], ["Nb", 0.6216, 0.1811, 0.3649], ["O", 0.7527, 0.6974, 0.0234], ["O", 0.5219, 0.7935, 0.9978], ["O", 0.0518, 0.7968, 0.1456], ["Nb", 0.9814, 0.5654, 0.7962], ["Nb", 0.174, 0.7208, 0.2167], ["Nb", 0.2154, 0.2327, 0.2799], ["O", 0.0912, 0.6692, 0.7126], ["O", 0.8367, 0.8243, 0.2862], ["O", 0.3254, 0.1622, 0.1954], ["O", 0.4138, 0.4047, 0.1251], ["Er", 0.4373, 0.2277, 0.0565], ["Nb", 0.3053, 0.9793, 0.7606], ["O", 0.7052, 0.9435, 0.0037], ["Er", 0.0889, 0.0684, 0.5407], ["O", 0.3125, 0.1881, 0.9105], ["Nb", 0.0711, 0.468, 0.0874], ["Er", 0.8733, 0.8355, 0.0773], ["O", 0.9338, 0.7071, 0.5361], ["O", 0.4297, 0.972, 0.8653], ["Nb", 0.096, 0.7271, 0.5538], ["Er", 0.7364, 0.2971, 0.9246], ["O", 0.0346, 0.4375, 0.6881], ["Er", 0.7685, 0.082, 0.6507], ["Nb", 0.6046, 0.6494, 0.3391], ["Nb", 0.8641, 0.2974, 0.4484], ["O", 0.563, 0.5681, 0.8932], ["O", 0.0067, 0.5684, 0.9553], ["O", 0.7604, 0.9089, 0.5335], ["O", 0.4173, 0.59, 0.7184], ["Nb", 0.9934, 0.0383, 0.8407], ["O", 0.6843, 0.0301, 0.29], ["O", 0.8595, 0.0248, 0.1474], ["Nb", 0.5505, 0.4709, 0.7278], ["O", 0.294, 0.0975, 0.6535], ["O", 0.3266, 0.3542, 0.3676], ["O", 0.7766, 0.2166, 0.1079], ["O", 0.951, 0.0197, 0.6783], ["Er", 0.8953, 0.6439, 0.3526], ["O", 0.6421, 0.0359, 0.7774], ["O", 0.2496, 0.6483, 0.5321], ["O", 0.0201, 0.1235, 0.9887], ["O", 0.5037, 0.7006, 0.5001], ["O", 0.0872, 0.1404, 0.2215], ["O", 0.674, 0.5458, 0.6648], ["O", 0.1659, 0.3742, 0.198], ["O", 0.723, 0.6686, 0.4474], ["O", 0.8727, 0.4093, 0.8273], ["O", 0.0787, 0.2048, 0.7629], ["O", 0.6028, 0.1535, 0.9895], ["O", 0.3076, 0.8208, 0.1825], ["O", 0.6953, 0.4444, 0.0504]]}, "structure_after_r2scan": {"lattice_angstrom": [[11.609, 0.017, 0.255], [0.017, 11.231, 0.108], [0.255, 0.108, 11.139]], "sites_fractional": [["O", 0.9589, 0.5398, 0.1892], ["Er", 0.3563, 0.2775, 0.5415], ["O", 0.7476, 0.1292, 0.4653], ["O", 0.3494, 0.8632, 0.6915], ["Nb", 0.3979, 0.488, 0.2572], ["O", 0.9499, 0.0053, 0.4005], ["O", 0.27, 0.3621, 0.7046], ["Nb", 0.4733, 0.8286, 0.1633], ["O", 0.0919, 0.6941, 0.3608], ["O", 0.1621, 0.9881, 0.8273], ["O", 0.561, 0.8018, 0.303], ["O", 0.6878, 0.3308, 0.3667], ["O", 0.5568, 0.3419, 0.8646], ["O", 0.9326, 0.9096, 0.9056], ["Er", 0.7332, 0.7117, 0.6381], ["Nb", 0.685, 0.0714, 0.1114], ["O", 0.8899, 0.2398, 0.296], ["O", 0.7909, 0.2849, 0.6305], ["Nb", 0.8063, 0.9496, 0.3819], ["O", 0.9631, 0.3351, 0.0864], ["O", 0.5114, 0.6244, 0.1801], ["O", 0.5076, 0.5127, 0.3831], ["Nb", 0.3882, 0.7106, 0.6232], ["Nb", 0.2101, 0.2786, 0.829], ["Nb", 0.5949, 0.9116, 0.8798], ["O", 0.1774, 0.6064, 0.089], ["O", 0.6146, 0.7942, 0.7737], ["O", 0.9795, 0.2364, 0.5328], ["O", 0.1306, 0.8827, 0.5391], ["O", 0.8522, 0.6626, 0.7727], ["O", 0.4913, 0.374, 0.6233], ["O", 0.2898, 0.6011, 0.2786], ["Nb", 0.9377, 0.3056, 0.7069], ["Er", 0.8095, 0.4066, 0.2004], ["O", 0.8758, 0.4491, 0.4102], ["Nb", 0.9585, 0.1642, 0.1346], ["O", 0.2165, 0.1759, 0.4319], ["O", 0.1646, 0.3828, 0.9454], ["Nb", 0.6323, 0.5978, 0.0441], ["O", 0.8629, 0.1639, 0.8168], ["O", 0.4893, 0.1653, 0.4601], ["O", 0.7222, 0.5798, 0.2475], ["O", 0.5182, 0.9815, 0.1381], ["O", 0.5709, 0.1985, 0.2004], ["Nb", 0.6135, 0.1818, 0.3612], ["O", 0.7595, 0.6934, 0.0263], ["O", 0.537, 0.7815, 0.0164], ["O", 0.0512, 0.8029, 0.1427], ["Nb", 0.9753, 0.5695, 0.7844], ["Nb", 0.1736, 0.7242, 0.2053], ["Nb", 0.2253, 0.2422, 0.2715], ["O", 0.0905, 0.6716, 0.7081], ["O", 0.8312, 0.8151, 0.2863], ["O", 0.3268, 0.1736, 0.1704], ["O", 0.4237, 0.4088, 0.1147], ["Er", 0.4526, 0.2378, 0.0303], ["Nb", 0.3165, 0.0048, 0.7788], ["O", 0.7122, 0.9365, 0.009], ["Er", 0.0796, 0.067, 0.513], ["O", 0.323, 0.1768, 0.8932], ["Nb", 0.0733, 0.4729, 0.083], ["Er", 0.874, 0.8314, 0.0787], ["O", 0.9375, 0.702, 0.5361], ["O", 0.439, 0.9678, 0.8838], ["Nb", 0.0985, 0.7272, 0.5413], ["Er", 0.7304, 0.2975, 0.9187], ["O", 0.0164, 0.4463, 0.6606], ["Er", 0.7825, 0.0742, 0.6504], ["Nb", 0.6059, 0.6431, 0.3547], ["Nb", 0.8452, 0.2939, 0.4492], ["O", 0.5671, 0.5719, 0.9059], ["O", 0.0096, 0.5625, 0.9438], ["O", 0.7615, 0.901, 0.5378], ["O", 0.4105, 0.5901, 0.7338], ["Nb", 0.9974, 0.0386, 0.8368], ["O", 0.6789, 0.027, 0.2904], ["O", 0.8616, 0.0207, 0.1524], ["Nb", 0.5354, 0.4671, 0.7461], ["O", 0.3105, 0.1166, 0.6599], ["O", 0.3364, 0.3555, 0.356], ["O", 0.7844, 0.215, 0.0929], ["O", 0.9632, 0.0168, 0.6712], ["Er", 0.8962, 0.6396, 0.3564], ["O", 0.6539, 0.0271, 0.775], ["O", 0.2647, 0.6689, 0.5345], ["O", 0.0281, 0.1251, 0.9856], ["O", 0.5181, 0.7132, 0.5272], ["O", 0.0888, 0.1502, 0.2268], ["O", 0.6662, 0.5321, 0.6823], ["O", 0.1636, 0.384, 0.1994], ["O", 0.7274, 0.6542, 0.4571], ["O", 0.874, 0.4053, 0.8284], ["O", 0.0762, 0.2121, 0.7551], ["O", 0.6126, 0.1444, 0.98], ["O", 0.3068, 0.8252, 0.1827], ["O", 0.7018, 0.4399, 0.0504]]}, "run_times": ["r²SCAN and HSE06 on the channel's crystal in our DFT code (8 atoms): 8 s on 16 vCPUs (Intel Xeon).", "melt and quench of the insulator on the channel with PET-MAD, 10 runs (276 atoms): 1,157 to 3,729 s each on 16 vCPUs (AMD EPYC).", "r²SCAN relaxation of the stack in our DFT code, 10 runs (372 atoms): 240 to 647 s each on 16 vCPUs (AMD EPYC, Intel Xeon).", "melt, quench and vibrations of the glass with PET-MAD, on its energy's gradient, 6 runs (96 atoms): 3,308 to 3,577 s each on 4 vCPUs (AMD EPYC).", "r²SCAN relaxation of the glass in our DFT code, 6 runs (96 atoms): 198 to 2,182 s each on 16 vCPUs (AMD EPYC, Intel Xeon).", "levels of the glass in our DFT code, once with HSE06 and twice with dielectric-dependent PBE0, 6 runs (96 atoms): 240 to 831 s each on 16 vCPUs (AMD EPYC, Intel Xeon)."]}